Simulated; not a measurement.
{"material": "amorphous Hf₃₁Y₂₉Zr₂₆Al₁₄ oxide", "family": "amorphous high-κ oxides", "design": {"base": "Hf", "second": "Zr", "second_percent": 26, "third": "Al", "third_percent": 14, "fourth": "Y", "fourth_percent": 29, "nitrogen": 0}, "nominal_atomic_percent": {"Al": 5.03, "Hf": 11.13, "O": 64.09, "Y": 10.41, "Zr": 9.34}, "method": "One cell of this glass, which learned potentials quenched from the melt and DFT then relaxed. One cell's values scatter about the glass's. Springs kept the hot anions from pairing. So fast a quench leaves more disorder than a real glass has, and the composition may really crystallise or unmix. VASP then calculated the cells in r²SCAN+rVV10 at one k-point, without spin. A learned potential proposes how the ions follow a strain or a field, and directions in which it slides are pinned. That can leave one cell's modulus a fifth too high. The moduli are Voigt's averages, an upper bound. Neighbours are counted within 1.32 times the cation's usual distance to its three nearest anions, and their means are over the cations. The mean bond length averages each kind of bond's median. The formation energy is from the elements' crystals and molecules, with no correction. The electrons' responses are plain r²SCAN's. The spectrum is of independent electrons on a finer mesh, with the empty bands raised by HSE06's shift. Tauc's line is fitted where α is 30,000 to 200,000 per cm, and no gap is given where it ends well below the cells' lowest transitions. The index is at 633 nm, from ε∞ in a finite field, with that spectrum's dispersion.", "check_against_measurements": {"summary": "Against measurements on dense films and bulk glasses of oxides and oxynitrides, this method's mean error, and its root-mean-square error in a change, were: density 1% low and 5% (45 cases); Young's modulus 18% low and 21% (29 cases); index 1% high and 3% (34 cases); dielectric constant κ 3% low and 37% (76 cases); Tauc gap 13% low and 23% (31 cases, and 1 with no value). Over amorphous materials of all sorts, they were 1% high and 2% for 50 bond lengths, and 1% high and 13% for 53 coordination numbers. No formation energy or thermal conductivity was compared.", "properties": {"density": {"bar": "met", "least_change_taken_as_resolved": "12%"}, "Young's modulus": {"bar": "missed, with an error in a change of 21% (23% among films), against a bar of 11% and 64% for predicting no change", "least_change_taken_as_resolved": "26%"}, "refractive index": {"bar": "missed, with an error in a change of 4.1% among films, against a bar of 3.5% and 19% for predicting no change", "least_change_taken_as_resolved": "7%"}, "dielectric constant κ": {"bar": "missed, with an error in a change of 37% (45% among films), against a bar of 15% and 90% for predicting no change", "least_change_taken_as_resolved": "57%"}, "Tauc gap": {"bar": "missed, with an error in a change of 23%, against a bar of 9% and 39% for predicting no change", "least_change_taken_as_resolved": "26%"}, "mean bond length": {"bar": "missed, with an error in a change of 2.7% among films, against a bar of 2% and 22% for predicting no change", "least_change_taken_as_resolved": "4%"}, "mean coordination number": {"bar": "missed, with an error in a change of 13% (15% among films), against a bar of 10% and 69% for predicting no change", "least_change_taken_as_resolved": "17%"}}}, "atoms_in_the_cell": {"Al": 5, "Hf": 11, "O": 64, "Y": 11, "Zr": 9}, "density_g_per_cm3": 6.271, "youngs_modulus_gpa": 113.628, "mean_coordination": 6.111, "mean_bond_length_angstrom": 2.153, "formation_energy_ev_per_atom": -3.679, "static_dielectric_constant": 17.122, "refractive_index": 2.012, "tauc_gap_ev": 5.214, "bulk_modulus_gpa": 86.265, "shear_modulus_gpa": 44.37, "electronic_dielectric_constant": 3.933, "hse06_gap_between_levels_at_gamma_ev": 5.147, "failures": [], "structure_from_the_learned_potential": {"cubic_cell_side_angstrom": 10.934, "positions_angstrom": {"Al": [[3.206, 6.17, 3.382], [0.811, 9.346, 3.621], [2.779, 4.986, 10.008], [7.912, 10.117, 5.522], [3.653, 8.835, 8.189]], "Hf": [[9.445, 6.729, 3.108], [10.635, 8.539, 6.219], [4.722, 3.708, 2.725], [0.133, 8.905, 9.453], [6.362, 6.26, 1.718], [8.466, 6.837, 9.581], [5.248, 6.832, 9.24], [10.13, 4.873, 6.549], [3.397, 1.475, 10.639], [0.847, 6.839, 0.969], [8.771, 3.395, 1.225]], "O": [[2.777, 4.48, 2.961], [1.808, 1.66, 1.277], [1.896, 8.8, 8.181], [1.508, 8.688, 0.054], [6.7, 3.019, 2.922], [8.726, 1.287, 1.786], [10.803, 10.51, 2.606], [5.259, 10.91, 3.33], [6.517, 5.069, 5.527], [5.31, 1.296, 10.047], [7.017, 10.184, 0.525], [9.102, 3.254, 5.806], [8.611, 0.816, 8.764], [1.148, 1.567, 7.25], [6.652, 2.424, 5.616], [6.743, 6.835, 10.717], [4.033, 7.205, 7.586], [1.11, 2.07, 3.87], [6.325, 8.788, 5.219], [3.466, 10.683, 0.777], [6.896, 7.73, 8.322], [8.705, 8.657, 6.137], [0.947, 9.842, 5.317], [5.431, 4.958, 8.592], [9.604, 3.326, 3.113], [5.262, 8.001, 2.015], [6.905, 10.889, 6.863], [4.186, 2.532, 4.248], [1.701, 5.123, 8.625], [10.239, 3.511, 8.223], [5.567, 4.607, 0.83], [8.001, 10.263, 3.666], [2.484, 7.071, 2.038], [0.998, 4.562, 5.86], [8.949, 5.107, 10.671], [3.614, 3.441, 10.069], [3.918, 10.281, 7.303], [10.722, 6.869, 9.904], [10.475, 3.02, 0.11], [3.64, 6.469, 10.425], [2.651, 6.875, 4.869], [4.225, 2.208, 7.034], [7.752, 7.775, 2.584], [4.375, 2.15, 1.515], [10.876, 5.594, 2.305], [4.985, 5.742, 3.19], [10.529, 10.504, 10.701], [0.263, 6.796, 6.863], [6.801, 2.94, 8.191], [9.127, 0.511, 5.707], [1.818, 0.554, 9.757], [4.708, 8.856, 9.616], [1.418, 4.938, 0.25], [10.204, 7.952, 1.544], [8.001, 5.217, 2.458], [10.663, 8.036, 4.164], [2.888, 0.522, 5.273], [9.025, 5.827, 4.97], [8.943, 8.777, 9.698], [8.814, 5.949, 7.82], [7.306, 2.693, 0.132], [2.212, 9.7, 2.655], [10.759, 9.986, 7.761], [3.627, 4.638, 6.283]], "Y": [[2.35, 2.803, 5.7], [3.164, 0.843, 3.085], [3.673, 8.528, 0.718], [10.727, 1.345, 9.083], [8.978, 9.855, 1.389], [6.446, 1.116, 1.484], [7.067, 10.129, 9.218], [9.935, 1.254, 3.812], [0.949, 3.554, 2.253], [5.031, 0.665, 5.775], [7.274, 6.993, 6.294]], "Zr": [[10.768, 4.663, 9.765], [1.923, 10.74, 6.916], [7.785, 3.957, 4.37], [5.795, 3.333, 9.965], [1.282, 10.665, 0.929], [6.285, 9.176, 3.314], [5.412, 3.762, 6.782], [8.096, 1.77, 7.046], [2.355, 6.094, 6.657]]}}, "structure_relaxed_by_dft": {"cubic_cell_side_angstrom": 10.923, "positions_angstrom": {"Al": [[3.19, 6.157, 3.39], [0.82, 9.322, 3.611], [2.785, 4.981, 10.003], [7.893, 10.093, 5.529], [3.657, 8.829, 8.176]], "Hf": [[9.432, 6.717, 3.102], [10.627, 8.541, 6.199], [4.714, 3.706, 2.709], [0.134, 8.892, 9.439], [6.35, 6.263, 1.727], [8.459, 6.839, 9.581], [5.249, 6.828, 9.237], [10.116, 4.872, 6.544], [3.402, 1.462, 10.603], [0.839, 6.822, 0.963], [8.748, 3.406, 1.231]], "O": [[2.764, 4.464, 2.977], [1.805, 1.666, 1.24], [1.903, 8.769, 8.169], [1.499, 8.668, 0.051], [6.694, 3.014, 2.911], [8.717, 1.28, 1.777], [10.799, 10.48, 2.59], [5.264, 10.915, 3.329], [6.515, 5.071, 5.512], [5.328, 1.277, 10.03], [6.985, 10.152, 0.558], [9.104, 3.24, 5.811], [8.599, 0.82, 8.766], [1.143, 1.579, 7.233], [6.656, 2.422, 5.599], [6.742, 6.82, 10.717], [4.053, 7.206, 7.573], [1.117, 2.048, 3.849], [6.331, 8.809, 5.22], [3.464, 10.673, 0.766], [6.899, 7.726, 8.329], [8.697, 8.64, 6.144], [0.946, 9.844, 5.294], [5.409, 4.958, 8.576], [9.586, 3.308, 3.124], [5.253, 7.997, 2.019], [6.898, 10.882, 6.871], [4.195, 2.533, 4.251], [1.707, 5.135, 8.62], [10.233, 3.508, 8.217], [5.554, 4.602, 0.838], [8.007, 10.254, 3.664], [2.473, 7.054, 2.042], [0.996, 4.572, 5.859], [8.936, 5.106, 10.678], [3.617, 3.433, 10.056], [3.92, 10.279, 7.299], [10.7, 6.859, 9.905], [10.461, 3.022, 0.119], [3.647, 6.459, 10.427], [2.635, 6.89, 4.869], [4.223, 2.217, 7.037], [7.729, 7.748, 2.605], [4.363, 2.141, 1.503], [10.855, 5.574, 2.293], [4.969, 5.736, 3.192], [10.53, 10.501, 10.677], [0.252, 6.801, 6.867], [6.807, 2.957, 8.175], [9.116, 0.493, 5.712], [1.828, 0.534, 9.716], [4.708, 8.851, 9.606], [1.423, 4.927, 0.25], [10.173, 7.931, 1.539], [7.995, 5.207, 2.442], [10.649, 8.02, 4.155], [2.884, 0.532, 5.27], [9.018, 5.807, 4.962], [8.937, 8.783, 9.701], [8.81, 5.936, 7.824], [7.295, 2.699, 0.133], [2.217, 9.685, 2.638], [10.765, 9.981, 7.744], [3.626, 4.653, 6.268]], "Y": [[2.347, 2.809, 5.685], [3.164, 0.844, 3.082], [3.664, 8.521, 0.729], [10.717, 1.343, 9.065], [8.975, 9.855, 1.359], [6.442, 1.117, 1.501], [7.021, 10.134, 9.219], [9.917, 1.221, 3.809], [0.935, 3.536, 2.248], [5.026, 0.666, 5.765], [7.25, 6.992, 6.293]], "Zr": [[10.751, 4.65, 9.763], [1.923, 10.736, 6.911], [7.789, 3.939, 4.369], [5.796, 3.328, 9.941], [1.285, 10.66, 0.925], [6.284, 9.178, 3.302], [5.399, 3.775, 6.758], [8.092, 1.77, 7.039], [2.348, 6.109, 6.669]]}}, "run_times": ["melt and quench on the learned potential PET-MAD-S 1.6, 6 runs (98 to 103 atoms): 6,824 to 12,805 s each on 4 vCPUs (AMD EPYC).", "r²SCAN+rVV10 relaxation in VASP, 6 runs (98 to 103 atoms): 237 to 653 s each on 16 vCPUs (AMD EPYC, Intel Xeon).", "r²SCAN response to a field in VASP, 4 runs (98 to 103 atoms): 866 to 2,305 s each on 16 vCPUs (AMD EPYC, Intel Xeon).", "r²SCAN+rVV10 force constants in VASP, 4 runs (98 to 103 atoms): 477 to 1,071 s each on 16 vCPUs (AMD EPYC, Intel Xeon).", "r²SCAN+rVV10 elastic constants in VASP, 6 runs (98 to 103 atoms): 825 to 1,322 s each on 16 vCPUs (AMD EPYC, Intel Xeon).", "HSE06 levels in VASP, 4 runs (98 to 103 atoms): 196 to 345 s each on 16 vCPUs (AMD EPYC, Intel Xeon).", "r²SCAN optical spectrum in VASP, 4 runs (98 to 103 atoms): 607 to 1,011 s each on 16 vCPUs (AMD EPYC)."]}